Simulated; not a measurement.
{"formula": "GaSiO3", "space_group": "P-31m", "property": "lattice thermal conductivity", "of": {"temperature_K": 300}, "method": {"name": "the phonons' Boltzmann equation with three-phonon, four-phonon and isotope scattering, and wave-like tunnelling between branches, on forces from r²SCAN", "program": "Our DFT code, phono3py 4.13 and FourPhonon 1.3, with our own scripts for the force constants", "known_error": "In our test of r²SCAN near 300 K on 44 crystals that are bonded in three dimensions, it lay typically 13% above single crystals' measured values and 50% above polycrystals', and one in ten was off by a factor of 2."}, "notes": ["The crystal is taken as perfectly ordered, and any mixing of its elements on one kind of site, as in a solid solution, would usually lower the conductivity, and greatly if their masses differ widely.", "The conductivity is a mean over directions, for the perfect lattice as it is at 0 K, whether or not that survives to this temperature.", "The force constants were fitted to the forces in 96 randomly displaced supercells, with Born charges found by perturbation theory in our DFT code with r²SCAN.", "The strongest bonds set the cubic forces' share, which says little of a loosely held atom.", "The carriers' medians are weighted by the heat that each mode carries, and that of the free path needn't be the product of the other two. These medians follow whichever modes still carry the heat, so more scattering can raise them.", "Branches are counted from the lowest at each wavevector.", "The phonons' mesh has 847 wavevectors, and a listed mode's share of the heat is that of all its equivalent wavevectors together. The modes nearest Γ also stand for the longer waves that the mesh misses, so their shares, and those of the lowest frequencies, depend on the mesh.", "Tunnelling between branches is in the conductivity, and is left out of the shares of the heat and of the medians.", "The grains' walls are taken to scatter every phonon. The values by axis within one grain have the bulk crystal's tunnelling.", "Wavevectors q are in the reciprocal axes of the conventional cell.", "The remaining notes are on the crystal's structure and ground state.", "The gap in r²SCAN is typically 20 to 30% too narrow, by our tests."], "values": {"conductivity_W_per_m_K": 43, "conductivity_by_axis_W_per_m_K": {"a": 50, "b": 50, "c": 30}, "isotopically_pure_conductivity_W_per_m_K": 44, "conductivity_in_100_nm_grains_W_per_m_K": 14, "conductivity_by_axis_within_one_100_nm_grain_W_per_m_K": {"a": 18, "b": 18, "c": 6.8}, "frequency_below_which_heat_is_carried_in_100_nm_grains_cm-1": {"50%": 116, "90%": 377}, "percent_of_heat_by_the_lowest_three_branches_in_100_nm_grains": 78, "lattice_thermal_diffusivity_mm2_per_s": 19, "isochoric_heat_capacity_MJ_per_m3_K": 2.32, "heat_carriers": {"median_free_path_nm": 290, "median_speed_km_per_s": 4.5, "median_lifetime_ps": 51, "percent_of_heat_capacity_that_carries_half_the_heat": 0.76}, "frequency_below_which_heat_is_carried_cm-1": {"50%": 76, "90%": 157}, "percent_of_heat_by_frequency_cm-1": {"0 to 50": 19, "50 to 100": 51, "100 to 150": 20, "150 to 200": 4, "200 to 250": 2, "250 to 300": 0, "over 300": 5}, "percent_of_heat_by_branch": {"1": 36, "2": 33, "3": 24, "4": 0, "5": 0, "6": 1, "7 to 30": 5}, "modes_that_carry_the_most_heat": [{"branch": 2, "at": "q = (1/11, 0, 1/7)", "equivalent_wavevectors": 12, "frequency_cm-1": 52, "speed_km_per_s": 4.8, "lifetime_ps": 160, "percent_of_heat": 6.6}, {"branch": 3, "at": "q = (1/11, 0, 1/7)", "equivalent_wavevectors": 12, "frequency_cm-1": 79, "speed_km_per_s": 7.7, "lifetime_ps": 53, "percent_of_heat": 5.9}, {"branch": 3, "at": "q = (1/11, 0, 0)", "equivalent_wavevectors": 6, "frequency_cm-1": 70, "speed_km_per_s": 9.0, "lifetime_ps": 66, "percent_of_heat": 5.4}, {"branch": 1, "at": "q = (1/11, 0, 1/7)", "equivalent_wavevectors": 12, "frequency_cm-1": 47, "speed_km_per_s": 5.3, "lifetime_ps": 90, "percent_of_heat": 4.9}, {"branch": 1, "at": "q = (1/11, 0, 0)", "equivalent_wavevectors": 6, "frequency_cm-1": 24, "speed_km_per_s": 3.3, "lifetime_ps": 390, "percent_of_heat": 4.3}, {"branch": 2, "at": "q = (1/11, 0, 0)", "equivalent_wavevectors": 6, "frequency_cm-1": 43, "speed_km_per_s": 5.6, "lifetime_ps": 130, "percent_of_heat": 4.1}, {"branch": 3, "at": "q = (0, 0, 1/7)", "equivalent_wavevectors": 2, "frequency_cm-1": 56, "speed_km_per_s": 6.9, "lifetime_ps": 170, "percent_of_heat": 3.3}, {"branch": 2, "at": "q = (1/11, 0, 2/7)", "equivalent_wavevectors": 12, "frequency_cm-1": 76, "speed_km_per_s": 5.8, "lifetime_ps": 62, "percent_of_heat": 3.0}], "heat_capacity_weighted_anharmonic_linewidth_percent_of_frequency": 0.72, "cubic_forces_at_classical_thermal_displacements_percent_of_harmonic": 11, "four_phonon_percent_of_heat_carrying_phonons_scattering": 2, "tunnelling_percent_of_conductivity": 1}, "structure": {"cell": {"a": 4.656, "c": 6.083}, "sites": [["Ga", "2e", 0, 0, 0.3036], ["Si", "2c", "1/3", "2/3", 0], ["O", "6k", 0.3648, 0, 0.16]], "relaxed_in": "r²SCAN", "starting_structure": "a calculated one from the Alexandria database"}, "ground_state": {"method": "r²SCAN", "program": "our DFT code", "energy_above_hull_meV_per_atom": 59, "magnetic_order": "none"}, "repeats": [{"of": "the phonons' Boltzmann equation", "report": ["Lattice thermal conductivity at 300 K: 42.6 W/(m K), as a mean over directions. phono3py solved the phonons' Boltzmann equation with three-phonon and isotope scattering, and FourPhonon's rates of four-phonon scattering. The force constants were fitted to the forces of VASP's r²SCAN in 96 randomly displaced supercells, with Born charges found by perturbation theory in our DFT code with r²SCAN. VASP repeated the displaced supercells, on our DFT code's structure, and its restoring forces differ by 0.7%. The whole fit was made again, to its forces alone.", "It is 49.1 in the plane of a and b, and 29.8 along c.", "The heat capacity is 2.32 MJ/(m³ K). In displacements as large as classical thermal motion's, the cubic forces are 11% of the harmonic ones. The strongest bonds set that figure, which says little of a loosely held atom. Over all the modes, most of which carry little heat, the phonons' widths are on average 0.7% of their frequencies. Four-phonon collisions make 2% of the scattering of those that carry the heat.", "Half of the heat is carried by phonons below 76 cm⁻¹, and nine tenths below 159, in a spectrum that reaches 938. Half is carried by free paths of over 290 nm, in modes that hold 0.76% of the heat capacity. Half is carried by phonons that are faster than 4.5 km/s, and half by those that live longer than 51 ps. These medians follow whichever modes still carry the heat, so more scattering can raise them.", "It would be 2% higher without four-phonon scattering, 1% higher with one isotope of each element, and 1% lower by relaxation times, which treat every collision as resisting the flow. Tunnelling between modes gives 1% of it, or 0.42 W/(m K), which is left out of the shares of the heat above. Our own correction for the longest sound waves, which phono3py's mesh samples poorly, gives 16% of it. In grains of 100 nm, whose walls scatter every phonon, it is 14.5 W/(m K), or 34% as much.", "Any Born charges are our DFT code's, and the same programs solved the Boltzmann equation for both."], "run_times": {"this_calculation": ["phono3py and FourPhonon, phonon Boltzmann transport with three-phonon scattering and randomly sampled four-phonon processes, after a fit of force constants to given forces (10 atoms, 847 three-phonon q-points): 2.4 min on 16 vCPUs (Intel Xeon)."]}}], "notes_on_the_results": {"notes": ["The conductivity would be 2% higher without four-phonon scattering, and 1% lower in the relaxation-time approximation.", "Our own correction for the longest sound waves, which phono3py's mesh samples poorly, gives 16% of the conductivity.", "Tunnelling isn't calculated again for the mean values without four-phonon scattering, with one isotope of each element and in grains, but is held at 0.44 W/(m K).", "By the fitted force constants, the lowest optical mode at Γ is 190 cm⁻¹, moving the atoms mostly perpendicular to c, with 93% of its kinetic energy on Ga; and the lowest mode of the waves that double the cell, at A, is 55 cm⁻¹, moving the atoms mostly perpendicular to c, with 45% of its kinetic energy on Ga, 35% on O and 20% on Si.", "A separate calculation of its harmonic spectrum, by frozen waves, found no imaginary mode at its own wavevectors."]}, "run_times": {"this_property": ["Our DFT code, r²SCAN single point, 98 runs: from 5 s (30 atoms, 2×2×2 k-mesh) to 46 s (40 atoms, 12 k-points) on 4 vCPUs, summing to 22 min.", "Our DFT code, r²SCAN single point, 2 runs (50 atoms, 12 k-points): 8 s each on 16 vCPUs.", "Our DFT code, r²SCAN DFPT permittivity and Born charges with their ground state (10 atoms, 81 k-points, further k-points of its own for the field's response): 17 s on 4 vCPUs (Intel Xeon 6975P-C).", "phono3py and FourPhonon, phonon Boltzmann transport with three-phonon scattering and randomly sampled four-phonon processes, after a fit of force constants to given forces (10 atoms, 847 three-phonon q-points): 3.3 min on 16 vCPUs (AMD EPYC)."]}}